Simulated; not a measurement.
{"series": "SiI3OCH3* → SiI2OCH3* + I* on NbSi₂(10-12)", "what_changes": "the layer that covers the face", "about": "These values are gathered from the members' own records, and the series may have further members that aren't given here. A pair of members is compared in the methods that have both. The methods disagree on it if two put it in opposite orders, each by more than any stated margin, and it's otherwise too close to tell if one is within that margin. Signs are counted likewise. A percentage is null where the mean size is within the margin. Agreement between methods doesn't show that they're right.", "quantities": [{"quantity": "the top above the free molecule, in eV", "methods_and_checks": ["Plane-wave PAW DFT. rev-vdW-DF2 made the structures and vibrations, from starts that learned potentials proposed, and r²SCAN+rVV10, optB88-vdW and RPBE are single points on those structures. optB88-vdW is close kin to rev-vdW-DF2, so their agreement shows little. RPBE has no dispersion, so it binds large fragments too weakly, to the slab and to each other. A star marks what is adsorbed. Energies are electronic, with no zero-point energy unless they say so. PET-MAD ran with D3 dispersion. A covered cell keeps its whole layer, and no barrier to getting through that is counted. Against 15 barriers of small molecules on Ru, Rh, Ir and NiAl, derived from measurements (three are those of functionals that match molecular beams, one of them RPBE), the mean absolute error was 0.41 eV (46% of the mean size) in rev-vdW-DF2, 0.50 (55%) in r²SCAN+rVV10, 0.35 (39%) in optB88-vdW and 0.16 (18%) in RPBE. On average rev-vdW-DF2 put the 7 from the gas 0.56 eV (77%) too low, the 5 splittings on the surface 0.29 eV (31%) too low and the 3 recombinations 0.28 eV (22%) too high. In rev-vdW-DF2, 29 differences between them of over 0.2 eV (0.87 on average) were 58% off, and 86% had the right sign. So rev-vdW-DF2 missed our pass mark (0.2 eV and 25%, with differences under 50% off and 85% right in sign). RPBE met it. Trends between faces are barely tested. No measured case had a halogen, a precursor or a large ligand, or was on Mo or a silicide. That check is of clean faces. Among spectators only two values were checked, water's binding among O on Ru and CO's barrier to burning among O on Rh (with 0.44 of a layer, against the measured 0.5), and the mean absolute error was 0.18 eV (20% of the mean size) in rev-vdW-DF2, 0.33 (37%) in r²SCAN+rVV10, 0.18 (21%) in optB88-vdW and 0.27 (30%) in RPBE. These are too few for a pass."], "members": [{"member": "none", "rev-vdW-DF2": -0.74, "r²SCAN+rVV10": -0.61, "optB88-vdW": -0.79, "RPBE": 0.55}, {"member": "O*, 18 in the cell, or 11.7 a nm²", "note": "Its own record lists doubts. ", "rev-vdW-DF2": -0.13, "r²SCAN+rVV10": -0.03, "optB88-vdW": -0.52, "RPBE": 1.23}], "agreement": {"margin": 0.05, "all methods but RPBE": {"on_each_member's_sign": {"agree": 1, "disagree": 0, "too_close_to_tell": 1}, "on_each_pair's_order": {"agree": 1, "disagree": 0}}, "all methods": {"on_each_member's_sign": {"agree": 0, "disagree": 2}, "on_each_pair's_order": {"agree": 1, "disagree": 0}}, "r²SCAN+rVV10 against rev-vdW-DF2": {"on_each_member's_sign": {"agree": 1, "disagree": 0, "too_close_to_tell": 1}, "on_each_pair's_order": {"agree": 1, "disagree": 0}, "mean_difference": 0.115, "mean_absolute_difference_as_percent_of_the_mean_size": 26.4, "mean_absolute_difference_in_changes_between_members_as_percent_of_their_mean_size": 4.9}, "optB88-vdW against rev-vdW-DF2": {"on_each_member's_sign": {"agree": 2, "disagree": 0}, "on_each_pair's_order": {"agree": 1, "disagree": 0}, "mean_difference": -0.22, "mean_absolute_difference_as_percent_of_the_mean_size": 50.6, "mean_absolute_difference_in_changes_between_members_as_percent_of_their_mean_size": 55.7}, "RPBE against rev-vdW-DF2": {"on_each_member's_sign": {"agree": 0, "disagree": 2}, "on_each_pair's_order": {"agree": 1, "disagree": 0}, "mean_difference": 1.32, "mean_absolute_difference_as_percent_of_the_mean_size": 304.6, "mean_absolute_difference_in_changes_between_members_as_percent_of_their_mean_size": 11.5}}}]}